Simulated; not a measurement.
{"formula": "Ta3Ru4Ge", "space_group": "Pmmm", "property": "relaxed structure and formation energy", "method": {"name": "r²SCAN", "program": "dft", "known_error": "On alloys and other crystals with few anions or none in our tests, it missed measured formation enthalpies by 0.05 eV per atom and volumes by 1.5% on average. Its competing phases and elements may have used any of our builds. Put on one zero, their energies agreed within 0.13 meV per atom in nine of ten, but about one magnetic run in fifty ended in another state."}, "notes": ["A learned potential took the relaxation's first steps, and DFT finished it. No distortion of lower symmetry was looked for, except any that an order of spins or orbitals brings, so the crystal may be unstable against one.", "The values with spin–orbit coupling rest on a further run, with no atom moved. All the others leave it out.", "The hull is built from a list of measured and predicted phases of these elements, in the same method. Most of those were relaxed by a learned potential and then loosely by DFT, which in a few left the potential's cell as it was.", "In our tests the cohesive energies of 22 transition metals missed by 0.4 eV per atom on average, and a compound carries its elements' errors in proportion.", "The states at the Fermi level are averaged over about 0.1 eV.", "A label such as Ta1 counts that element's sites, in the structure's order.", "The formation energy is relative to bcc Ta, hcp Ru and diamond Ge.", "Our list of phases has no other structure of this formula, so none was compared."], "values": {"formation_energy_eV_per_atom": -0.355, "energy_above_hull_meV_per_atom": 85, "cohesive_energy_eV_per_atom": 6.97, "band_gap_eV": 0.0, "states_at_fermi_level_per_eV_per_atom": 0.66, "unenhanced_sommerfeld_coefficient_mJ_per_K2_per_mol_of_atoms": 1.56, "density_g_per_cm3": 13.91, "volume_Å3_per_atom": 15.21, "magnetic_order": "none", "formation_energy_with_spin_orbit_eV_per_atom": -0.361, "band_gap_with_spin_orbit_eV": 0.0, "states_at_fermi_level_with_spin_orbit_per_eV_per_atom": 0.67, "dimensions_of_bonding": 3, "is_polar": false, "nearest_neighbours_Å": {"Ru–Ge": 2.68, "Ta–Ru": 2.69}, "neighbours": {"Ta1": "8 Ru (4 at 2.71 and 4 at 2.75 Å) and 6 Ta (4 at 3.04 and 2 at 3.35 Å)", "Ta2": "8 Ru (2 at 2.69, 4 at 2.71 and 2 at 2.74 Å), 2 Ge at 2.99 Å and 4 Ta (2 at 3.04 and 2 at 3.35 Å)", "Ru1": "8 Ta (4 at 2.71 and 4 at 2.74 Å) and 4 Ru at 3.04 Å", "Ru2": "4 Ta at 2.69 Å, 4 Ge at 2.71 Å and 4 Ru at 2.98 Å", "Ru3": "2 Ge at 2.68 Å, 6 Ta (4 at 2.71 and 2 at 2.75 Å) and 4 Ru (2 at 2.98 and 2 at 3.04 Å)", "Ge": "8 Ru (4 at 2.68 and 4 at 2.71 Å) and 4 Ta at 2.99 Å"}, "shortest_distances_of_other_pairs_Å": {"Ge–Ge": 3.35}, "lowest_mixture_of_other_formulas": [{"formula": "Ta2Ru3Ge2", "space_group": "R3m", "share_of_atoms": 0.438, "formation_energy_eV_per_atom": -0.469, "structure_is_from": "OQMD"}, {"formula": "TaRu", "space_group": "P2/m", "share_of_atoms": 0.312, "formation_energy_eV_per_atom": -0.429, "structure_is_from": "our own calculations"}, {"formula": "Ta3Ru5", "space_group": "Pbam", "share_of_atoms": 0.25, "formation_energy_eV_per_atom": -0.401, "structure_is_by_analogy": true}], "energy_above_that_mixture_meV_per_atom": 85}, "structure": {"cell": {"a": 3.351, "b": 4.26, "c": 8.525}, "sites": [["Ta", "1a", 0, 0, 0], ["Ta", "2r", 0, 0.5, 0.2538], ["Ru", "1f", 0.5, 0.5, 0], ["Ru", "1h", 0.5, 0.5, 0.5], ["Ru", "2s", 0.5, 0, 0.2551], ["Ge", "1c", 0, 0, 0.5]], "relaxed_in": "r²SCAN", "before_relaxation": {"source": "a calculated one from the Alexandria database", "space_group": "Pmmm", "cell": {"a": 3.377, "b": 4.291, "c": 8.593}, "sites": [["Ta", "1a", 0, 0, 0], ["Ta", "2r", 0, 0.5, 0.252], ["Ru", "1f", 0.5, 0.5, 0], ["Ru", "1h", 0.5, 0.5, 0.5], ["Ru", "2s", 0.5, 0, 0.2553], ["Ge", "1c", 0, 0, 0.5]]}}, "notes_on_the_results": {"notes": ["No lower state came from starting with parallel or opposed spins."]}, "run_times": {"relaxation_and_ground_state": ["The learned potential PET-MAD, first guess at the structure, which DFT may not use (8 atoms): 9 s on 4 vCPUs (AMD EPYC).", "r²SCAN single point, 11 runs (8 atoms): from 7 s (252 k-points, light settings) to 19 s (252 k-points, spin-polarised, light settings) on 4 vCPUs (AMD EPYC), summing to 2.0 min.", "r²SCAN single point, 4 runs (16 atoms, spin-polarised, light settings): from 11 s (140 k-points) to 14 s (126 k-points) on 16 vCPUs (AMD EPYC), summing to 48 s.", "r²SCAN relaxation, 2 runs (8 atoms): 9 s (288 k-points, 5 steps) and 10 s (704 k-points, 4 steps) on 16 vCPUs (AMD EPYC).", "r²SCAN single point with band energies (8 atoms, 378 k-points, bands at 317 k-points): 8 s on 16 vCPUs (AMD EPYC).", "r²SCAN single point with density of states (8 atoms, 216 k-points, 1,728-point k-mesh for the density of states): 9 s on 16 vCPUs (AMD EPYC).", "r²SCAN+SOC single point with density of states (8 atoms, 216 k-points, 1,728-point k-mesh for the density of states): 20 s on 16 vCPUs (AMD EPYC).", "Together these used 37 vCPU-minutes."]}}